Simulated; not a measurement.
{"defect": "P in place of C", "place": "1.2 Å into the 4H-SiC from interface 1, the Si face, (0001), of 4H-SiC under SiO₂", "stack": "SiO₂ on the polar faces of 4H-SiC", "series": ["an impurity on one C site of 4H-SiC (at atom C162) in a stack of SiO₂ on the polar faces of 4H-SiC, by its element"], "model": "The clean cell has 282 atoms and is 11.1 × 11.1 Å in the plane. It repeats 15 Å of 4H-SiC and 11 Å of amorphous SiO₂, with no vacuum. In the plane the 4H-SiC has r²SCAN's lattice constant (a = 3.078 Å). The film is one small, fully bonded network of about 2.2 g/cm³, which stands in for the glass. Interface 1 has 11 Si–O bonds to the film, with one C adatom on three Si. Interface 2 has eight C–Si and three C–O bonds to the film. The cell is one of 48 networks that were annealed by switching bonds under a model of springs, with eight H atoms on chosen sorts of site. The learned potential PET-MAD relaxed the lowest, and r²SCAN chose among eight for a low energy, a clean gap, a small field in the channel and a usual density. The cell was aged until 47 anneals and pushes with PET-MAD proposed nothing that r²SCAN put 0.01 eV lower. r²SCAN then relaxed its atoms and its period. A real interface has many local structures, and this is only one.", "method": "Plane-wave PAW DFT in our DFT code, with waves that fade out about a cutoff of 510 eV and end at 561, the one k-point (¼, ¼, ¼) and 0.01 eV of Gaussian smearing. The meta-GGA r²SCAN and the screened hybrid HSE06 each relaxed all the atoms, at a fixed lattice. The learned potential PET-MAD, which knows no charge, relaxed 54 starts near this site and proposed 10 forms. Rough neutral single points, and then the relaxed states' orbitals, suggested which charges could be stable with the Fermi level between about -1.6 and 4.7 eV on HSE06's scale below. No charge past ±4 was tried, nor past ±2 in a cell that differs from the clean one only by an O atom or an added H. r²SCAN relaxed the likeliest forms, and some that were built by rule, with the charge +3, +2, +1 or 0. In each charge that it held, it also relaxed any new form among the lowest two that another learned potential found from those forms and 32 or more distortions. That search had two rounds, whose starts and forms are counted together, repeats included. The second had more and other distortions, and handed up to twice as many forms to r²SCAN. HSE06 relaxed the lowest of them and further starts, with the charge +1, 0 or −1. Each charge's lowest state was then solved again, in every functional, with a free spin and a search for lower electronic states. A charge counts only if it stays at the defect. Its periodic images are removed by this study's own solution of Komsa and Pasquarello's model, with a Gaussian charge and a fitted dipole between layers of calculated permittivity, lined up at the far atoms. As a check, HSE06 relaxed each state again in a cell of twice the area, without that search. A layer's band edges are calculated apart, in the same functional on a k-mesh, and lined up by the potential at its inner atoms. They are the bulk material's, and lack a thin layer's confinement, though a monolayer's are those of the lone sheet. A crystal's have r²SCAN's shift from spin–orbit coupling, which nothing else has, and a glass's lie in the tails of its bands. No energy has vibrations or temperature.", "known_errors": "Against 10 measured levels of dangling bonds at Si and SiC under SiO₂, HSE06 was 0.58 eV off on average (28% of the gap). That failed our check, as it did no better between like cases than predicting no change. On Si its +1/0 levels were on average 0.31 eV too low (28%), and its 0/−1 levels 0.13 eV too high (12%). On SiC those of a C adatom over a second-layer C, which may not be the measured centre, were 2.01 eV too high (62%). On the hollow site, which was tried afterwards, its +1/0 level was 0.43 eV too low (13%), and its 0/−1 level 0.92 eV too high (28%). Against 46 measured levels of main-group defects in bulk crystals, placed in the middle of such stacks' channels, HSE06 gave a value for 43, and was 0.13 eV off on average (7% of the gap). That missed our marks, but beat predicting no change between like cases. Against 24 measured levels of transition metals placed likewise, HSE06 was 0.18 eV off on average (13% of the gap). That passed our check. Against 9 measured levels in insulators, which are less surely assigned, HSE06 gave a value for 7, and was 0.54 eV off on average (8% of the insulator's calculated gap), mostly too low. That missed our marks, but beat predicting no change between like cases. Against 36 measured valence offsets at insulators, HSE06 was 0.73 eV off on average (36% of their size), mostly too low. That missed our marks, but beat predicting no change between like cases. HSE06's isotropic hyperfine couplings were a median of 22% from 9 measured ones. That missed our marks, but beat predicting no change between like cases. This stack's HSE06 barrier for holes from 4H-SiC into amorphous SiO₂, at its (0001) face, is 0.64 eV (23%) under the median of 4 laboratories' measurements, which span 1.1 eV. This stack's HSE06 barrier for electrons from the valence edge of 4H-SiC into amorphous SiO₂, at its (0001) face, is 0.72 eV (12%) under one laboratory's measurement. A 4×4 k-mesh moved r²SCAN's formation energies of seven defects by up to 0.03 eV (about 1%) in a stack on Si that is 12 Å wide, and a Si vacancy's by 0.18 eV (about 5%) in one of 11 Å. The search for forms had one round unless the method says two, and it can miss a lower one, above all in a glass. After one round, a harder search put some charge over 0.1 eV lower in r²SCAN in 18 of 70 random defects, by 0.55 eV on average (19% of those formation energies) and up to 1.3. After two, a third round did so in 8 of 50 others, by 0.47 eV on average (23% of those formation energies) and up to 1.0. A state with fewer than two unpaired electrons had our DFT code's light search for lower electronic states, and its standard one lowered none of 180 such states. In 139 defects, VASP's r²SCAN levels on the same structures differed by 0.02 eV on average (0.8% of the first layer's HSE06 gap).", "notes": ["In HSE06 these atoms have left their sites in the clean stack, by up to 1.6 Å: in charge −1, P283. The energies and levels of such a charge include that rearrangement.", "In charge −1 it lies 0.4 Å into the amorphous SiO₂ from interface 1, the Si face, (0001), of 4H-SiC under SiO₂.", "At a level outside the gap of 4H-SiC, one of the two charges would in time give its carrier to those bands. It stays at the defect here, since this thin cell's gap is wider or its own atoms hold it."], "conventions": "Edges, levels and orbitals count from each functional's own valence edge of 4H-SiC, where that layer comes nearest to the defect. A formation energy has the Fermi level there, and exchanges atoms with black P and graphite. A solid element has its r²SCAN structure, a dense k-mesh, and no spin unless it's Cr, Mn, Fe, Co or Ni. Atoms keep their numbers in the clean stack. The near atoms' places count from the defect's centre, with z across the layers. Each is at its periodic image nearest that, so a bond may cross the cell's edge. An IAO charge is an atom's charge in our DFT code's intrinsic atomic orbitals. A distortion includes any shift of whole layers against each other, which so small a cell can exaggerate.", "the_site_in_the_clean_stack_in_HSE06": {"atoms": [{"atom": "C162", "bonds_angstrom": ["Si 1.882", "Si 1.891", "Si 1.922", "Si 1.931"], "bond_angles_degrees": [106.9, 107.0, 109.6, 110.1, 110.4, 112.5], "iao_charge": -1.08}]}, "band_edges_eV": {"HSE06": {"4H-SiC": {"valence": 0.0, "conduction": 3.13}, "amorphous SiO₂": {"valence": -2.17, "conduction": 5.3}}, "HISS": {"4H-SiC": {"valence": 0.0, "conduction": 3.67}, "amorphous SiO₂": {"valence": -2.54, "conduction": 6.0}}, "TASK": {"4H-SiC": {"valence": 0.0, "conduction": 2.96}, "amorphous SiO₂": {"valence": -2.01, "conduction": 6.49}}, "r²SCAN": {"4H-SiC": {"valence": 0.0, "conduction": 2.6}, "amorphous SiO₂": {"valence": -1.75, "conduction": 4.61}}, "G₀W₀ from HSE06, in the bulk crystal, on HSE06's scale, with no like correction to the defect's levels": {"known_error": "G₀W₀'s edges aren't shown to be better than the hybrids'. It has no vertex terms or vibrations, its gap of Si is 1.41 eV, or 26% over the 1.12 measured at room temperature, and a start from r²SCAN made seven crystals' gaps 6 to 15% narrower.", "4H-SiC": {"valence": -0.68, "conduction": 3.01}}}, "lowest held charges as the Fermi level rises through the gap of 4H-SiC": {"HSE06": ["+1"], "HISS": ["+1"], "TASK": ["+1"], "r²SCAN": ["+1"]}, "charge_transition_levels": [{"charges": "+1/−1", "eV": {"HSE06": 3.61, "HISS": 4.11, "TASK": 3.6}, "against 4H-SiC": {"over the conduction edge": ["HSE06", "HISS", "TASK"]}, "in_HSE06": {"both_charges_can_be_the_lowest": true, "mass_weighted_distortion_angstrom_root_u": 10.5, "note": "The two charges differ in their bonds, so the distortion and any relaxation energy include that rebonding, which may have a barrier.", "from the edges of 4H-SiC, eV": {"over_valence": 3.61, "under_conduction": -0.47}, "from the edges of amorphous SiO₂, eV": {"over_valence": 5.77, "under_conduction": 1.7}, "eV in a cell of twice the area": 3.61}}], "charge_states": [{"charge": "+1", "formation_energy_eV": {"HSE06": -0.48, "HISS": -0.92, "r²SCAN": 0.04}, "in_HSE06": {"net_spin_moment_mu_B": 0, "atoms": [{"atom": "P283", "bonds_angstrom": {"Si167": 2.164, "Si169": 2.169, "Si174": 2.199, "Si147": 2.223}, "bond_angles_degrees": [104.6, 105.1, 108.3, 110.9, 112.8, 114.4], "iao_charge": -0.22}], "new_bonds_angstrom": {"Si147–P283": 2.22, "Si167–P283": 2.16, "Si169–P283": 2.17, "Si174–P283": 2.2}, "largest_move_of_a_host_atom_angstrom": {"within 5 Å": 0.3, "beyond": 0.15}, "included_correction_for_periodic_images_eV": 0.09, "near_atoms_angstrom": {"P283": [0.0, 0.0, 0.0], "Si167": [-1.47, 1.48, 0.57], "Si169": [2.0, 0.63, 0.57], "Si174": [-0.54, -2.03, 0.66], "Si147": [0.0, 0.03, -2.22], "O253": [1.79, 0.59, 2.16], "O238": [-1.62, 1.34, 2.19], "C156": [-2.17, -2.21, -0.18], "C161": [0.91, -2.97, -0.07], "C151": [-3.02, 0.83, -0.21], "C164": [3.06, -0.7, -0.16], "C157": [2.21, 2.34, -0.11], "C132": [1.3, -1.2, -2.69], "C125": [0.43, 1.8, -2.65], "C154": [-0.88, 3.12, -0.03], "C131": [-1.72, -0.45, -2.71], "O241": [-0.77, -2.21, 2.25]}}, "change of HSE06's formation energy in a cell of twice the area, eV": 0.0}, {"charge": "−1", "formation_energy_eV": {"HSE06": 6.73, "HISS": 7.29}, "in_HSE06": {"net_spin_moment_mu_B": 0, "atoms": [{"atom": "P283", "bonds_angstrom": {"Si174": 2.185, "Si169": 2.195, "Si167": 2.215}, "bond_angles_degrees": [101.0, 103.9, 108.7], "iao_charge": -0.33}], "new_bonds_angstrom": {"Si167–P283": 2.21, "Si169–P283": 2.2, "Si174–P283": 2.19}, "largest_move_of_a_host_atom_angstrom": {"within 5 Å": 0.96, "beyond": 0.35}, "localised_orbitals": [{"eV": 2.0, "spin": "both", "filling": 1.0, "share_on_the_near_atoms": 0.68, "largest_shares": {"Si147": 0.36, "P283": 0.17}}], "included_correction_for_periodic_images_eV": 0.08, "near_atoms_angstrom": {"P283": [0.04, -0.02, 1.56], "Si147": [-0.01, 0.08, -1.94], "Si167": [-1.38, 1.4, 0.63], "Si169": [1.93, 0.62, 0.64], "Si174": [-0.52, -1.96, 0.71], "C156": [-2.15, -2.19, -0.18], "C161": [0.9, -2.94, -0.07], "C151": [-2.97, 0.81, -0.21], "C164": [3.02, -0.7, -0.16], "C157": [2.16, 2.31, -0.17], "C154": [-0.86, 3.06, -0.06], "C132": [1.28, -1.18, -2.68], "C131": [-1.71, -0.44, -2.71], "C125": [0.43, 1.81, -2.69], "O238": [-1.94, 1.75, 2.18], "O253": [2.48, 0.97, 2.17], "O241": [-0.91, -2.64, 2.17]}}, "change of HSE06's formation energy in a cell of twice the area, eV": 0.01}], "to_add_to_HSE06's_formation_energies_eV": {"with C from 4H-SiC that is in equilibrium with the element Si": -0.55}, "charges_tried_and_not_held": {"HSE06": {"0": "an electron lay in the stack's own empty states, wholly or in part"}, "r²SCAN": {"+3": "a hole lay in the stack's own filled states, wholly or in part", "+2": "a hole lay in the stack's own filled states, wholly or in part", "0": "an electron lay in the stack's own empty states, wholly or in part"}}, "agreement_of_the_functionals": {"formation_energies_of_one_sign": "1 of 2"}, "run_times": ["r²SCAN relaxation in our DFT code (282 atoms): 48 s on 16 vCPUs (AMD EPYC).", "search of the defect's forms with the learned potential PET-MAD, 2 runs (282 atoms): 500 to 549 s each on 16 vCPUs (AMD EPYC).", "r²SCAN single point with a search for lower states in our DFT code (282 atoms): 100 s on 16 vCPUs (AMD EPYC).", "r²SCAN rough single points on the proposed forms in our DFT code, 2 runs (282 atoms): 26 to 110 s each on 16 vCPUs (AMD EPYC 9755).", "r²SCAN relaxation in our DFT code, 6 runs (282 atoms): 11 to 18 s each on one H100.", "relaxations with a learned potential, and not DFT, 2 runs (282 atoms): 7 to 14 s each on one shared H100.", "r²SCAN single point with a search for lower states in our DFT code (282 atoms): 11 s on one H100.", "HSE06 relaxation in our DFT code (282 atoms): 221 s on 16 vCPUs (AMD EPYC).", "HSE06 single point with a search for lower states in our DFT code (282 atoms): 29 s on one H200.", "HSE06 relaxation in our DFT code, 6 runs (282 to 564 atoms): 16 to 50 s each on one H100.", "HSE06 single point with a search for lower states in our DFT code, 2 runs (282 atoms): 32 to 34 s each on one H100.", "HISS single point with a search for lower states in our DFT code, 2 runs (282 atoms): 48 to 65 s each on one H100.", "HISS single point with a search for lower states in our DFT code (282 atoms): 53 s on one H200.", "TASK single point with a search for lower states in our DFT code, 2 runs (282 atoms): 11 s each on one H100.", "TASK single point with a search for lower states in our DFT code (282 atoms): 84 s on 16 vCPUs (AMD EPYC).", "HSE06 relaxation in our DFT code (564 atoms): 32 s on one H200."]}